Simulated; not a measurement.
{"formula": "Pd4Cu3In2", "space_group": "C2/m", "property": "optical response and colour of a metal", "method": {"name": "r²SCAN", "program": "dft", "known_error": "In our tests on 21 metals, its reflectance near 633 nm missed the measured one by 4 percentage points in the median, but by 19 to 28 in copper, TiN and AuAl₂, and in an earlier test by 38 in VN."}, "notes": ["The spectrum is that of independent particles, without local fields or spin–orbit coupling. The free electrons' damping isn't calculated, but taken as 0.1 eV. The transitions between bands are smeared by 0.1 eV, and their lifetimes, which would smooth peaks and dips, are left out.", "A reflectance is a flat surface's at normal incidence, and the colour is that of its mirror reflection in daylight. They and ε are means over polarisations. The film is free-standing and has that mean ε, and the sunlight is AM1.5G. The sphere is far smaller than the wavelength, and a value for a range is a mean over photon energy.", "r²SCAN puts the filled d bands of Cu too high, so any transitions from them begin too low, in a true metal by some tenths of an eV.", "The lowest plasmon is taken as the first energy at which ε₁ rises through zero with an ε₂ under 2, or under 5 if that zero is sharp."], "structure": {"cell": {"a": 8.239, "b": 4.068, "c": 8.202, "beta": 102.37}, "sites": [["Pd", "4i", 0.0139, 0, 0.3361], ["Pd", "4i", 0.3386, 0, 0.1094], ["Cu", "2a", 0, 0, 0], ["Cu", "4i", 0.3457, 0, 0.4497], ["In", "4i", 0.3215, 0, 0.7714]], "relaxed_in": "r²SCAN", "starting_structure": "a calculated one from the Alexandria database"}, "values": {"unscreened_plasma_energy_of_free_electrons_eV": 6.74, "least_unscreened_plasma_energy_over_polarisations_eV": 5.63, "polarisation_of_plasmon_and_onset": "in the direction in which the crystal conducts best", "lowest_plasmon_eV": null, "interband_onset_eV": null, "reflectance_percent": {"450 nm": 51, "550 nm": 61, "633 nm": 66, "650 nm": 67}, "permittivity_at_633_nm": {"ε1": -10, "ε2": 12}, "interband_ε2": {"0.5 eV": 43, "0.75 eV": 22, "1 eV": 13, "1.25 eV": 17, "1.5 eV": 17, "2 eV": 12, "3 eV": 7.6, "5 eV": 5.6}, "plasmonic_quality_−ε1/ε2_at_633_nm": 0.8, "colour_CIELAB": {"L*": 83, "a*": 0, "b*": 9, "C*": 9}, "sunlight_absorbed_by_an_opaque_piece_percent": 30, "daylight_through_a_10_nm_film_percent": 35, "width_of_hyperbolic_range_eV": 0.0, "absorption_of_a_small_sphere_in_water_um2_per_um3": {"400 to 700 nm": 26, "700 to 1350 nm": 4.6}, "mean_interband_ε2_from_800_to_2500_nm": 20}, "ground_state": {"method": "r²SCAN", "program": "dft", "energy_above_hull_meV_per_atom": 56, "magnetic_order": "none"}, "notes_on_the_results": {"notes": ["The free electrons' plasma energy is 6.74 eV (7.5 at 11° from a, 6.9 along b and 5.6 at 23° from c). The plasmon is given for light polarised in the direction in which the crystal conducts best. That polarisation's ε₁ first rises through zero at 8.10 eV, but with an ε₂ of 3.4 that is too damped to count as a plasmon. With such a loss a zero counts only if its width is under a fifth of its energy, and this one's width is more than that energy. That polarisation has no plasmon up to 24 eV.", "Up to 8 eV, the mean ε₂ of the transitions between bands has a local peak of 18 at 1.4 eV. For light polarised in the direction in which the crystal conducts best, the ε₂ of the transitions between bands is already over 1 at 0.3 eV, the lowest energy that is looked at, so no onset is given.", "The absorption of a small sphere of it in water has no strong, clear peak between 0.5 and 5 eV, but rises to 77 μm² per μm³ by 5 eV. The sphere's plasmon needs ε₁ near −3.5 and a small ε₂.", "From 6.51 eV to 8 eV, the highest that is looked at, ε₁ is negative for one polarisation and positive for another, and that is the widest of several such stretches. But to count as hyperbolic it has to be larger in size than ε₂ in both, and no such range is 0.05 eV wide. Within that stretch it comes nearest at 7.08 eV, where ε is −0.23 + 4.0i at 39° from a and 0.28 + 3.8i along b."]}, "run_times": {"this_property": ["r²SCAN single point with independent-particle optics (9 atoms, 540 k-points, 270-point k-mesh for the optics, 142 bands, k·p interpolation between the k-points): 66 s on 16 vCPUs (AMD EPYC)."]}}